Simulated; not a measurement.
{"formula": "Ba2Ag5In5", "space_group": "Amm2", "property": "optical response and colour of a metal", "method": {"name": "r²SCAN", "program": "dft", "known_error": "In our tests on 21 metals, its reflectance near 633 nm missed the measured one by 4 percentage points in the median, but by 19 to 28 in copper, TiN and AuAl₂, and in an earlier test by 38 in VN."}, "notes": ["The spectrum is that of independent particles, without local fields or spin–orbit coupling. The free electrons' damping isn't calculated, but taken as 0.1 eV. The transitions between bands are smeared by 0.1 eV, and their lifetimes, which would smooth peaks and dips, are left out.", "A reflectance is a flat surface's at normal incidence, and the colour is that of its mirror reflection in daylight. They and ε are means over polarisations. The film is free-standing and has that mean ε, and the sunlight is AM1.5G. The sphere is far smaller than the wavelength, and a value for a range is a mean over photon energy.", "r²SCAN puts the filled d bands of Ag too high, so any transitions from them begin too low, in a true metal by some tenths of an eV.", "The lowest plasmon is taken as the first energy at which ε₁ rises through zero with an ε₂ under 2, or under 5 if that zero is sharp. The strongest peak of energy loss can lie far higher. Over 8 eV ε₁ often grazes zero, so the plasmon can be many eV wide, and another zero could have counted. Its energy hasn't been tested against measurement."], "values": {"unscreened_plasma_energy_of_free_electrons_eV": 3.09, "least_unscreened_plasma_energy_over_polarisations_eV": 2.86, "polarisation_of_plasmon_and_onset": "along a", "lowest_plasmon_eV": 9.47, "interband_onset_eV": null, "reflectance_percent": {"450 nm": 61, "550 nm": 58, "633 nm": 61, "650 nm": 62}, "permittivity_at_633_nm": {"ε1": -7.5, "ε2": 20}, "interband_ε2": {"0.5 eV": 72, "0.75 eV": 47, "1 eV": 36, "1.25 eV": 34, "1.5 eV": 27, "2 eV": 19, "3 eV": 11, "5 eV": 3.7}, "plasmonic_quality_−ε1/ε2_at_633_nm": 0.37, "colour_CIELAB": {"L*": 81, "a*": 2, "b*": -1, "C*": 2}, "sunlight_absorbed_by_an_opaque_piece_percent": 38, "daylight_through_a_10_nm_film_percent": 24, "width_of_hyperbolic_range_eV": 0.0, "absorption_of_a_small_sphere_in_water_um2_per_um3": {"400 to 700 nm": 16, "700 to 1350 nm": 4.9}, "mean_interband_ε2_from_800_to_2500_nm": 41}, "structure": {"cell": {"a": 6.008, "b": 11.24, "c": 9.304}, "sites": [["Ba", "2a", 0, 0, 0], ["Ba", "2b", 0.5, 0, 0.3747], ["Ag", "2a", 0, 0, 0.6182], ["Ag", "4d", 0, 0.1847, 0.4108], ["Ag", "4e", 0.5, 0.1894, 0.9591], ["In", "2b", 0.5, 0, 0.7699], ["In", "8f", 0.2459, 0.2186, 0.682]], "relaxed_in": "r²SCAN", "starting_structure": "a calculated one, made by putting other elements into a structure from the Materials Project or the Crystallography Open Database and relaxing it with the learned potential PET-OMat"}, "ground_state": {"method": "r²SCAN", "program": "dft", "energy_above_hull_meV_per_atom": 64, "magnetic_order": "none"}, "notes_on_the_results": {"notes": ["The free electrons' plasma energy is 3.09 eV (3.5 along a, 2.9 along b and 2.9 along c). The plasmon is given for light polarised along a, where the crystal conducts best. That polarisation's ε₁ first rises through zero at 1.03 eV, but with an ε₂ of 45 that is too damped to count as a plasmon. The lowest zero that is sharp, or has little loss, is the plasmon at 9.47 eV.", "For light polarised along a, the ε₂ of the transitions between bands is already over 1 at 0.3 eV, the lowest energy that is looked at, so no onset is given. A clear window, in which it stays under 1 just above the plasmon, is looked for only where the plasmon lies under 5 eV.", "At 633 nm, by axis, ε is −18 + 23i along a, −0.20 + 22i along b and −4.0 + 16i along c. Depending on the polarisation, it reflects 73% along a, 55% along b and 55% along c, a contrast of 18 points.", "The absorption of a small sphere of it in water has no strong, clear peak between 0.5 and 5 eV, but rises to 139 μm² per μm³ by 5 eV. The sphere's plasmon needs ε₁ near −3.5 and a small ε₂.", "From 0.89 eV to 1.94 eV, ε₁ is negative for one polarisation and positive for another. But to count as hyperbolic it has to be larger in size than ε₂ in both, and no such range is 0.05 eV wide. Within that stretch it comes nearest at 1.52 eV, where ε is −4.5 + 40i along a, 5.9 + 21i along b and −7.9 + 20i along c."]}, "run_times": {"this_property": ["r²SCAN single point with independent-particle optics (12 atoms, 192 k-points, 96-point k-mesh for the optics, 189 bands, k·p interpolation between the k-points): 3.5 min on 4 vCPUs (Intel Xeon)."]}}